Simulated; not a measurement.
{"material": "amorphous In₅₅Zn₃₉Ga₆ oxide", "nominal_atomic_percent": {"Ga": 2.6, "In": 23.86, "O": 56.62, "Zn": 16.92}, "how_its_cells_were_made": "The learned potential PET-MAD-S 1.6 cooled 6 melts of about 98 atoms (starting temperature 2900 to 3200 K) at 64 to 71 K/ps, with its pressure corrected to DFT's, to 45% of their starting temperature, and then to 300 K in a few ps. VASP, in r²SCAN+rVV10 without spin, then relaxed each glass's atoms and volume at 0 K. Springs kept the hot anions from pairing. So fast a quench leaves more disorder than a real glass has, and the composition may really crystallise or unmix.", "cell": "Number 6 of 6. One cell's values scatter about the glass's.", "atoms_in_the_cell": {"Ga": 2, "In": 24, "O": 56, "Zn": 17}, "structure": {"method": "A learned potential's quench, last relaxed in r²SCAN+rVV10 by our DFT code.", "cubic_cell_side_angstrom": 10.868, "positions_angstrom": {"Ga": [[3.36, 3.79, 10.73], [4.6, 5.04, 2.53]], "In": [[6.7, 7.69, 9.81], [10.77, 6.95, 3.13], [3.4, 10.32, 6.34], [9.58, 9.51, 0.54], [7.94, 7.62, 6.49], [3.71, 3.91, 5.64], [6.93, 6.35, 3.88], [1.37, 10.14, 3.65], [9.61, 1.07, 2.7], [6.65, 1.81, 5.06], [7.14, 1.03, 10.41], [9.79, 2.87, 10.63], [9.01, 2.37, 7.44], [3.8, 6.78, 10.21], [3.06, 6.93, 4.46], [0.24, 7.85, 6.2], [1.59, 1.16, 0.75], [9.45, 5.51, 8.37], [1.08, 0.32, 8.55], [4.33, 10.23, 9.79], [4.82, 7.24, 7.14], [6.39, 4.47, 10.1], [1.37, 3.78, 2.7], [0.62, 6.17, 10.77]], "O": [[10.54, 3.92, 7.67], [2.38, 0.57, 4.95], [10.81, 8.67, 4.25], [6.45, 6.13, 6.01], [0.28, 6.98, 8.69], [8.89, 1.51, 9.38], [7.4, 8.25, 4.52], [2.7, 2.87, 1.29], [2.73, 0.04, 2.13], [5.34, 2.99, 6.5], [1.1, 6.31, 4.93], [4.91, 8.41, 0.21], [2.03, 7.69, 10.79], [1.49, 9.34, 7.13], [0.95, 5.6, 1.91], [7.45, 2.99, 0.43], [5.37, 0.41, 0.54], [3.21, 4.5, 3.67], [8.94, 5.69, 3.17], [6.28, 4.57, 3.07], [10.76, 1.14, 7.04], [4.72, 3.18, 9.66], [4.1, 8.51, 5.5], [4.81, 6.79, 3.19], [5.46, 9.73, 2.82], [5.42, 2.0, 3.36], [2.32, 10.49, 10.32], [9.8, 4.93, 10.53], [10.7, 9.8, 9.65], [8.32, 0.21, 1.35], [7.98, 0.75, 6.4], [10.0, 7.51, 1.11], [5.43, 0.05, 5.75], [10.61, 0.55, 4.37], [0.26, 10.4, 1.66], [7.05, 6.12, 0.35], [6.39, 8.6, 7.66], [3.57, 5.87, 6.23], [9.45, 9.07, 6.82], [2.21, 4.9, 9.77], [9.64, 6.25, 6.3], [1.99, 3.32, 6.56], [4.33, 5.15, 0.73], [8.37, 7.21, 8.67], [7.61, 9.36, 10.58], [8.18, 2.33, 3.45], [7.73, 4.14, 8.48], [5.9, 0.52, 8.77], [0.17, 3.47, 4.38], [3.23, 0.65, 8.05], [8.09, 3.43, 5.81], [5.38, 6.14, 8.98], [2.42, 8.29, 2.87], [10.8, 2.43, 1.58], [3.7, 8.39, 8.63], [0.91, 2.14, 9.77]], "Zn": [[9.72, 8.56, 8.69], [8.72, 5.93, 1.16], [1.71, 8.39, 8.87], [4.51, 0.64, 2.44], [6.67, 10.47, 7.25], [1.46, 3.58, 8.44], [0.42, 4.71, 5.93], [6.62, 9.86, 1.36], [0.98, 1.84, 5.52], [9.69, 10.71, 5.9], [6.76, 2.84, 2.22], [6.75, 4.44, 6.82], [4.29, 8.37, 2.12], [9.07, 3.93, 4.18], [4.69, 1.98, 8.11], [1.96, 9.25, 1.05], [5.8, 9.34, 4.66]]}}, "density": {"method": "The volume that VASP's r²SCAN+rVV10 gave after the learned potential's quench.", "known_error": "It was 4% from the measured density (root mean square) in 45 oxide glasses and dense films.", "g_per_cm3": 6.34}, "thermal_conductivity": {"method": "Calculated by the harmonic theory of Allen and Feldman, in r²SCAN+rVV10 without spin, by our plane-wave PAW DFT code. That relaxed the cell's atoms again at its volume, to 0.003 eV/Å, and found its force constants by perturbation theory, at 500 eV and Γ. They were interpolated to 4×4×4 wavevectors, with the long-ranged forces of the Born charges. A mode's diffusivity sums its couplings to the others by the heat flux, and we gave that sum's delta function a Gaussian's standard deviation of 0.99 meV, which is four spacings of the lower half of the modes. The modes have Bose–Einstein statistics, and the structure is frozen at every temperature. Anharmonicity, the long free paths of sound waves, any electrons' heat and a film's interfaces are left out.", "known_error": "It usually reads low, and it failed its check on films. For about 55 bulk oxide glasses at room temperature, it gave a median 0.8 of the measured value, and 0.65 to 1.1 for eight in ten. About a quarter of those were measured as diffusivities, which we multiplied by our own heat capacities. For 19 oxide and nitride films the median was 0.8 too, but that range was 0.5 to 1.6, and it predicted the changes between one laboratory's films no better than assuming none. In–Zn and In–Ga–Zn oxides read 0.45 to 0.75, and no oxide of Hf or Zr could be checked. Other temperatures are nearly unchecked, and the cold values can be much lower still, as Si₃N₄'s was at 100 K.", "at_300_k_w_per_m_k": 0.759, "along_x_y_and_z_at_300_k_w_per_m_k": [0.777, 0.745, 0.756], "by_temperature_w_per_m_k": {"100 K": 0.445, "150 K": 0.576, "200 K": 0.663, "250 K": 0.721, "300 K": 0.759, "400 K": 0.805, "500 K": 0.829, "600 K": 0.843}}, "dielectric_response": {"method": "Perturbation theory in r²SCAN+rVV10 by our DFT code, on a shifted 2×2×2 mesh, with the ions' part from the harmonic modes at Γ. One soft mode can dominate that part in a cell.", "known_error": "These weren't themselves checked against measurements. In 356 oxide cells both constants were a median 2% above those of a method in VASP, whose static constant erred by about 25% against measured oxides. That one was 1.6 to 1.8 times too high for five of nine films with much La or Zr, and only 0.4 to 0.6 of the four highest measured constants, those of Nb₂O₅, SrTa₂O₆, LaLuO₃ and a bismuth borate.", "electronic_dielectric_constant": 4.45, "static_dielectric_constant": 12.8, "mean_born_charges_e": {"Ga": 2.8, "In": 3.19, "O": -2.11, "Zn": 2.12}}, "run_times": ["r²SCAN+rVV10 relaxation, perturbation theory with a field and Allen–Feldman sums in our DFT code (99 atoms): 852 s on 16 vCPUs (AMD EPYC)."]}